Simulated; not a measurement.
{"series": "on hydroxylated monoclinic HfO₂(-111), with 2.3 terminal OH and 2.3 bridging OH per nm²: Sn(NMe₂)₄ loses one NMe₂ after another, the first as it arrives from the gas", "what_changes": "the number of ligands already lost", "about": "These values are gathered from the members' own records, and the series may have further members that aren't given here. A pair of members is compared in the methods that have both. The methods disagree on it if two put it in opposite orders, each by more than any stated margin, and it's otherwise too close to tell if one is within that margin. Signs are counted likewise. A percentage is null where the mean size is within the margin. Agreement between methods doesn't show that they're right.", "quantities": [{"quantity": "the barrier from the lowest earlier minimum on the surface to the saddle, in eV", "methods_and_checks": ["Plane-wave PAW DFT on slabs in the DFT code, with no zero-point terms. A learned potential proposed the structures, r²SCAN+rVV10 converged them, and any other method is a single point on those. This sort of step missed our check against measurements. Against 4 measured apparent activation energies, of silanes with silica's OH and of water with Al–CH₃, with zero-point terms added, r²SCAN+rVV10 was off by 0.27 eV on average (31% of their mean size), and too low in 2. On the same structures the error was 0.26 eV (30%) in HSE06-D3(BJ), 0.28 eV (33%) in rev-vdW-DF2, 0.48 eV (56%) in RPBE. Of 5 differences over 0.3 eV between those cases, r²SCAN+rVV10 had the right sign in 3, and was off by 0.45 eV (55%) on average. One reference was measured in supercritical CO₂, and one is our slope through two measured rates. No barrier of a metal precursor, or on a nitride, was checked. As a rough test of energies, one molecule's ligand exchanges in r²SCAN+rVV10 released this share of a whole cycle's measured heat, which includes the film's condensation: 72% for Al₂O₃. RPBE has no dispersion term, so can put a state that dispersion binds, as it does a large adsorbed molecule, far too high. The methods' agreement is therefore also counted without it."], "members": [{"member": "0", "note": "Its own record lists a doubt. Its largest rise ends at a product far above its lowest.", "r²SCAN+rVV10": 0.06, "HSE06-D3(BJ)": 0.09, "rev-vdW-DF2": 0.05, "RPBE": 0.14, "ωB97M-V": 0.14}, {"member": "1", "note": "Its own record lists a doubt.", "r²SCAN+rVV10": 1.15, "HSE06-D3(BJ)": 1.27, "rev-vdW-DF2": 1.01, "RPBE": 1.14, "ωB97M-V": 1.5}], "agreement": {"margin": 0.03, "all methods but RPBE": {"on_each_member's_sign": {"agree": 2, "disagree": 0}, "on_each_pair's_order": {"agree": 1, "disagree": 0}}, "all methods": {"on_each_member's_sign": {"agree": 2, "disagree": 0}, "on_each_pair's_order": {"agree": 1, "disagree": 0}}, "HSE06-D3(BJ) against r²SCAN+rVV10": {"on_each_member's_sign": {"agree": 2, "disagree": 0}, "on_each_pair's_order": {"agree": 1, "disagree": 0}, "mean_difference": 0.075, "mean_absolute_difference_as_percent_of_the_mean_size": 12.4, "mean_absolute_difference_in_changes_between_members_as_percent_of_their_mean_size": 8.3}, "rev-vdW-DF2 against r²SCAN+rVV10": {"on_each_member's_sign": {"agree": 2, "disagree": 0}, "on_each_pair's_order": {"agree": 1, "disagree": 0}, "mean_difference": -0.075, "mean_absolute_difference_as_percent_of_the_mean_size": 12.4, "mean_absolute_difference_in_changes_between_members_as_percent_of_their_mean_size": 11.9}, "ωB97M-V against r²SCAN+rVV10": {"on_each_member's_sign": {"agree": 2, "disagree": 0}, "on_each_pair's_order": {"agree": 1, "disagree": 0}, "mean_difference": 0.215, "mean_absolute_difference_as_percent_of_the_mean_size": 35.5, "mean_absolute_difference_in_changes_between_members_as_percent_of_their_mean_size": 24.8}, "RPBE against r²SCAN+rVV10": {"on_each_member's_sign": {"agree": 2, "disagree": 0}, "on_each_pair's_order": {"agree": 1, "disagree": 0}, "mean_difference": 0.035, "mean_absolute_difference_as_percent_of_the_mean_size": 7.4, "mean_absolute_difference_in_changes_between_members_as_percent_of_their_mean_size": 8.3}}}, {"quantity": "the reaction energy, in eV", "methods_and_checks": ["Plane-wave PAW DFT on slabs in the DFT code, with no zero-point terms. A learned potential proposed the structures, r²SCAN+rVV10 converged them, and any other method is a single point on those. This sort of step missed our check against measurements. Against 4 measured apparent activation energies, of silanes with silica's OH and of water with Al–CH₃, with zero-point terms added, r²SCAN+rVV10 was off by 0.27 eV on average (31% of their mean size), and too low in 2. On the same structures the error was 0.26 eV (30%) in HSE06-D3(BJ), 0.28 eV (33%) in rev-vdW-DF2, 0.48 eV (56%) in RPBE. Of 5 differences over 0.3 eV between those cases, r²SCAN+rVV10 had the right sign in 3, and was off by 0.45 eV (55%) on average. One reference was measured in supercritical CO₂, and one is our slope through two measured rates. No barrier of a metal precursor, or on a nitride, was checked. As a rough test of energies, one molecule's ligand exchanges in r²SCAN+rVV10 released this share of a whole cycle's measured heat, which includes the film's condensation: 72% for Al₂O₃. RPBE has no dispersion term, so can put a state that dispersion binds, as it does a large adsorbed molecule, far too high. The methods' agreement is therefore also counted without it."], "members": [{"member": "0", "note": "Its own record lists a doubt. Its largest rise ends at a product far above its lowest.", "r²SCAN+rVV10": -3.05, "HSE06-D3(BJ)": -3.13, "rev-vdW-DF2": -2.56, "RPBE": -0.65, "ωB97M-V": -3.09}, {"member": "1", "note": "Its own record lists a doubt.", "r²SCAN+rVV10": 1.68, "HSE06-D3(BJ)": 1.7, "rev-vdW-DF2": 1.42, "RPBE": 0.17, "ωB97M-V": 1.73}], "agreement": {"margin": 0.03, "all methods but RPBE": {"on_each_member's_sign": {"agree": 2, "disagree": 0}, "on_each_pair's_order": {"agree": 1, "disagree": 0}}, "all methods": {"on_each_member's_sign": {"agree": 2, "disagree": 0}, "on_each_pair's_order": {"agree": 1, "disagree": 0}}, "HSE06-D3(BJ) against r²SCAN+rVV10": {"on_each_member's_sign": {"agree": 2, "disagree": 0}, "on_each_pair's_order": {"agree": 1, "disagree": 0}, "mean_difference": -0.03, "mean_absolute_difference_as_percent_of_the_mean_size": 2.1, "mean_absolute_difference_in_changes_between_members_as_percent_of_their_mean_size": 2.1}, "rev-vdW-DF2 against r²SCAN+rVV10": {"on_each_member's_sign": {"agree": 2, "disagree": 0}, "on_each_pair's_order": {"agree": 1, "disagree": 0}, "mean_difference": 0.115, "mean_absolute_difference_as_percent_of_the_mean_size": 15.9, "mean_absolute_difference_in_changes_between_members_as_percent_of_their_mean_size": 15.9}, "ωB97M-V against r²SCAN+rVV10": {"on_each_member's_sign": {"agree": 2, "disagree": 0}, "on_each_pair's_order": {"agree": 1, "disagree": 0}, "mean_difference": 0.005, "mean_absolute_difference_as_percent_of_the_mean_size": 1.9, "mean_absolute_difference_in_changes_between_members_as_percent_of_their_mean_size": 1.9}, "RPBE against r²SCAN+rVV10": {"on_each_member's_sign": {"agree": 2, "disagree": 0}, "on_each_pair's_order": {"agree": 1, "disagree": 0}, "mean_difference": 0.445, "mean_absolute_difference_as_percent_of_the_mean_size": 82.7, "mean_absolute_difference_in_changes_between_members_as_percent_of_their_mean_size": 82.7}}}]}